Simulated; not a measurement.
{"material": "amorphous SiO₂/largely crystalline HfO₂ with an oxide layer of 50% Al and 50% Ca, at 3.6×10¹⁴ cations/cm²", "family": "thinner and thicker dipole layers between amorphous silica and largely crystalline hafnia", "design": {"dopant": "Al", "codopant": "Ca", "share": 50, "cations": 4}, "added_cations_1e14_per_cm2": {"Al": 1.81, "Ca": 1.81}, "method": "Learned potentials made this structure. NEP89 quenched the two films, and PET-MAD relaxed them, and then, with every mass set to 25 u, melted the middle of the stack at 5000 K, held it at 3200 K for 4.5 ps, cooled it to 1400 K in 9 ps and then to 100 K, and relaxed it. r²SCAN at 500 eV (PAW, Γ point, dipole correction) then relaxed it for up to 12 steps, towards 0.12 eV/Å. Atoms tagged 0 stayed where the potentials put them, and those tagged 2 moved as one body. The undoped stacks' and crystalline oxides' values were calculated beforehand in the DFT code, with the same PAW files. A threshold shift is the vacuum step of a blank, which is the same stack with a layer of HfO₂, less this stack's. The blank's layer has as many cations as this one. What HSE06 adds to the blank is taken from a blank with eight. No cell was tested for whether bonds still join the silica to the hafnia.", "check_against_measurements": "At this dose the method failed its check. With La, Al and Y, mean shifts from the blank were 0.165 V off, where predicting no shift gives 0.166, though the three came out in the measured order. From the stack with no layer, which wasn't the check's zero, they were 0.05 V off. The measured values were interpolated or scaled from other doses, and the other elements and quantities are unchecked at this one. Measured with Al alone, in other stacks: +40 mV for each 10¹⁴/cm² (Suarez-Segovia et al., IEEE Electron Device Letters), and +0.12 V for 0.56 nm of its oxide (Zheng et al., IEEE Transactions on Electron Devices, 2022). No measured shift was compared for Ca.", "limits": "There is no silicon channel, gate metal or fixed charge, and the layer was put at the interface by hand. The potentials have no explicit long-range electrostatics. PET-MAD's energies favour large dipoles more than r²SCAN's do, so it probably exaggerates differences between layers. The slab's free faces can set its gap. The melt's height is fixed by an assumed volume for each oxide, which the added thickness mostly repeats.", "note": "This is one small glass. Its step scatters from glass to glass by 0.6 to 1.2 V, depending on the layer, so only the mean of many is a prediction. A state's shares are as the DFT code divides it among the atoms, and another division would give other shares.", "zero_of_the_shifts": "The blank only adds HfO₂ to HfO₂, which should shift nothing, yet its vacuum step lies 0.21 ± 0.05 V from that of the stack with no layer, for an unknown cause. So the zero of these shifts is unsure by about that much, and those from the blank were mostly more negative than the measured ones.", "threshold_shift_of_all_cells_V": {"mean": -0.305, "standard_error": 0.076, "cells": 128, "mean_from_the_stack_with_no_layer": -0.091}, "r2SCAN": {"vacuum_step_hafnia_less_silica_eV": -1.729, "slab_gap_eV": 4.467, "highest_filled_state_shares": {"O": 0.95, "Si": 0.01, "Hf": 0.03, "Al": 0.0, "Ca": 0.0}, "lowest_empty_state_shares": {"O": 0.4, "Si": 0.0, "Hf": 0.6, "Al": 0.0, "Ca": 0.0}, "threshold_shift_V": -0.518, "largest_force_left_eV_per_angstrom": 0.052, "dopants": {"Al": {"effective_coordination_number": 3.42, "oxygen_bond_angstrom": 1.749, "share_of_its_oxygens_on_Si": 1.0, "share_of_its_oxygens_on_Hf": 0.29}, "Ca": {"effective_coordination_number": 5.34, "oxygen_bond_angstrom": 2.381, "share_of_its_oxygens_on_Si": 0.64, "share_of_its_oxygens_on_Hf": 0.64}}, "Si_O_Si_bridges": 38, "oxygens_on_one_Si": 20, "O_O_bonds": 0}, "structure_from_the_learned_potentials": {"cell_angstrom": [10.5, 10.5, 28.0], "elements": "O O O O Si Si O Si Si Si Si O O Si O O O O Si O O O Si O O O Si Si O Si Si Si Si O O O O Si O O O Si O Si O O O O Si O O O O O O Si Si O Si O O O O O Si O O O O Si O O Hf O O O O O O O O O O O O O O Hf O Hf O Hf O O Hf O O O O O Hf Hf O Hf O O O O O Hf O Hf Hf Hf O Hf O Hf O Hf O O O O O O Hf Hf Hf O Hf O O O Hf Hf Hf O O O O Hf Hf O Al Al O O Ca O Ca O O", "tags": "111001101011111101001001001001000101011101111011100000110100111010100101112111121122211222112212121121212222222112221212121211122212112121121112111111111", "positions_angstrom": [[1.431, 3.184, 10.841], [9.0, 6.123, 11.801], [9.586, 2.516, 12.27], [1.158, 9.436, 7.477], [10.282, 9.322, 8.283], [4.656, 10.056, 15.53], [2.532, 6.327, 15.074], [3.871, 9.848, 6.792], [1.634, 5.166, 14.48], [7.702, 5.45, 6.743], [4.418, 0.024, 9.555], [4.223, 7.271, 10.945], [1.097, 5.895, 11.125], [10.355, 0.672, 15.612], [3.62, 10.03, 10.887], [0.986, 4.457, 15.829], [6.388, 6.367, 6.544], [2.22, 1.54, 13.004], [8.786, 3.986, 9.136], [4.925, 8.612, 6.622], [10.219, 4.555, 9.46], [4.45, 1.598, 9.113], [5.206, 7.167, 7.304], [0.47, 0.19, 11.913], [5.641, 7.363, 8.869], [8.546, 9.056, 5.704], [4.138, 8.684, 11.736], [4.771, 2.083, 7.6], [7.656, 3.997, 6.008], [1.205, 4.608, 10.099], [1.164, 9.407, 5.866], [3.706, 4.853, 8.2], [9.131, 0.048, 6.106], [4.76, 5.014, 9.468], [3.899, 6.18, 7.264], [7.95, 3.248, 10.328], [9.299, 10.493, 7.736], [7.523, 5.768, 12.454], [6.949, 1.573, 12.385], [5.762, 8.936, 16.014], [9.624, 7.906, 7.823], [9.987, 9.466, 11.389], [0.332, 5.74, 13.611], [8.06, 2.808, 11.868], [5.987, 10.237, 9.887], [0.422, 7.996, 5.457], [4.711, 2.708, 13.399], [6.499, 6.06, 11.216], [5.325, 6.395, 10.147], [3.931, 3.467, 7.368], [6.352, 2.299, 7.468], [4.395, 0.877, 6.556], [0.125, 0.099, 5.4], [2.744, 9.601, 5.607], [6.448, 0.955, 17.146], [3.14, 2.67, 13.846], [9.46, 7.758, 6.187], [0.076, 8.167, 12.245], [7.792, 2.586, 6.814], [8.871, 6.288, 5.967], [7.346, 6.3, 13.928], [7.587, 4.106, 12.714], [8.43, 9.751, 11.563], [8.246, 1.367, 5.824], [6.05, 1.89, 13.876], [8.867, 2.793, 8.025], [2.397, 4.081, 13.528], [2.251, 5.004, 8.898], [7.91, 5.144, 8.348], [0.023, 6.506, 12.174], [3.472, 9.816, 8.379], [10.438, 9.296, 9.86], [7.064, 2.874, 17.043], [5.589, 9.12, 12.332], [1.508, 9.574, 22.597], [0.321, 9.906, 14.727], [8.564, 4.274, 16.73], [3.38, 7.896, 17.03], [1.059, 0.786, 16.815], [6.75, 6.076, 22.6], [5.866, 9.52, 18.697], [3.972, 0.242, 16.877], [1.822, 7.824, 20.781], [9.565, 9.579, 22.548], [9.562, 6.083, 22.555], [0.526, 9.629, 18.701], [3.128, 2.226, 18.69], [5.603, 0.826, 22.169], [4.352, 4.333, 20.587], [8.194, 6.079, 21.078], [8.516, 9.708, 18.945], [4.633, 7.906, 18.573], [4.352, 0.826, 20.582], [7.078, 4.328, 20.784], [9.582, 4.406, 18.464], [7.077, 0.827, 20.784], [8.542, 6.097, 19.006], [4.308, 6.086, 22.546], [0.459, 5.874, 18.274], [2.859, 8.48, 12.691], [5.606, 4.328, 22.172], [4.844, 0.932, 18.557], [7.076, 7.828, 20.787], [4.747, 4.61, 18.404], [1.826, 0.826, 20.78], [9.605, 0.827, 20.594], [9.564, 2.577, 22.549], [6.751, 9.578, 22.6], [1.823, 4.33, 20.775], [2.94, 9.575, 21.064], [4.309, 9.578, 22.537], [2.038, 2.799, 17.041], [1.852, 9.948, 13.447], [0.36, 0.826, 22.175], [9.604, 4.33, 20.595], [5.602, 7.827, 22.173], [3.151, 4.454, 17.212], [0.36, 4.326, 22.176], [3.251, 6.198, 18.961], [0.358, 7.824, 22.179], [0.39, 2.765, 18.276], [1.507, 6.072, 22.598], [8.396, 7.928, 16.972], [1.507, 2.579, 22.592], [5.708, 2.794, 18.692], [5.78, 6.354, 18.232], [9.971, 0.846, 18.539], [2.943, 6.077, 21.067], [8.192, 9.578, 21.076], [4.31, 2.578, 22.536], [2.104, 6.263, 17.071], [6.751, 2.577, 22.596], [8.419, 2.523, 18.827], [9.081, 0.389, 16.655], [8.195, 2.577, 21.075], [2.092, 9.5, 17.311], [2.942, 2.579, 21.062], [0.836, 7.929, 16.947], [3.0, 2.279, 15.38], [9.605, 7.824, 20.594], [3.207, 9.597, 18.994], [7.336, 9.634, 17.254], [9.81, 7.749, 18.389], [4.352, 7.826, 20.584], [6.737, 10.101, 11.454], [0.754, 2.003, 11.935], [5.809, 4.324, 16.679], [5.449, 0.504, 14.462], [9.217, 3.908, 14.57], [3.157, 9.722, 14.945], [6.896, 6.314, 16.105], [7.087, 2.536, 14.922], [10.288, 2.057, 14.9]]}, "structure_after_r2SCAN": {"cell_angstrom": [10.5, 10.5, 28.0], "elements": "O O O O Si Si O Si Si Si Si O O Si O O O O Si O O O Si O O O Si Si O Si Si Si Si O O O O Si O O O Si O Si O O O O Si O O O O O O Si Si O Si O O O O O Si O O O O Si O O Hf O O O O O O O O O O O O O O Hf O Hf O Hf O O Hf O O O O O Hf Hf O Hf O O O O O Hf O Hf Hf Hf O Hf O Hf O Hf O O O O O O Hf Hf Hf O Hf O O O Hf Hf Hf O O O O Hf Hf O Al Al O O Ca O Ca O O", "tags": "111001101011111101001001001001000101011101111011100000110100111010100101112111121122211222112212121121212222222112221212121211122212112121121112111111111", "positions_angstrom": [[1.527, 3.38, 10.95], [8.991, 6.527, 11.667], [9.614, 2.705, 12.062], [1.158, 9.436, 7.477], [10.282, 9.322, 8.283], [4.778, 10.538, 15.532], [2.343, 6.782, 15.045], [3.871, 9.848, 6.792], [1.608, 5.506, 14.441], [7.702, 5.45, 6.743], [4.41, 0.025, 9.541], [4.121, 7.295, 10.91], [1.059, 6.09, 11.022], [10.437, 1.164, 15.518], [3.647, 10.074, 10.913], [0.947, 4.723, 15.724], [6.388, 6.367, 6.544], [2.262, 1.842, 13.07], [8.786, 3.986, 9.136], [4.925, 8.612, 6.622], [10.219, 4.533, 9.495], [4.45, 1.598, 9.113], [5.206, 7.167, 7.304], [0.522, 0.395, 11.918], [5.641, 7.363, 8.869], [8.546, 9.056, 5.704], [4.108, 8.688, 11.744], [4.771, 2.083, 7.6], [7.656, 3.997, 6.008], [1.206, 4.716, 10.115], [1.164, 9.407, 5.866], [3.706, 4.853, 8.2], [9.131, 0.048, 6.106], [4.75, 5.028, 9.48], [3.899, 6.18, 7.264], [7.835, 3.391, 10.299], [9.299, 10.493, 7.736], [7.584, 6.07, 12.398], [7.018, 2.007, 12.507], [5.811, 9.404, 16.15], [9.624, 7.906, 7.823], [10.061, 9.657, 11.38], [0.3, 5.975, 13.518], [8.09, 3.072, 11.85], [5.98, 10.151, 9.786], [0.422, 7.996, 5.457], [4.74, 3.022, 13.391], [6.468, 6.228, 11.218], [5.27, 6.428, 10.148], [3.931, 3.467, 7.368], [6.352, 2.299, 7.468], [4.395, 0.877, 6.556], [0.125, 0.099, 5.4], [2.744, 9.601, 5.607], [6.511, 1.577, 17.147], [3.176, 3.034, 13.841], [9.46, 7.758, 6.187], [0.165, 8.394, 12.26], [7.792, 2.586, 6.814], [8.871, 6.288, 5.967], [7.434, 6.642, 13.863], [7.808, 4.453, 12.661], [8.472, 9.859, 11.522], [8.246, 1.367, 5.824], [6.139, 2.322, 13.885], [8.867, 2.793, 8.025], [2.485, 4.48, 13.52], [2.251, 5.004, 8.898], [7.91, 5.144, 8.348], [0.034, 6.75, 12.082], [3.472, 9.816, 8.379], [10.484, 9.398, 9.858], [7.065, 3.529, 17.01], [5.62, 9.03, 12.269], [1.599, 10.257, 22.558], [0.546, 10.326, 14.823], [8.596, 4.888, 16.695], [3.392, 8.564, 16.973], [1.084, 1.456, 16.745], [6.841, 6.758, 22.561], [5.949, 10.176, 18.726], [4.045, 0.774, 16.82], [1.913, 8.506, 20.742], [9.656, 10.262, 22.509], [9.653, 6.766, 22.516], [0.612, 10.351, 18.708], [3.202, 2.854, 18.653], [5.694, 1.509, 22.13], [4.444, 5.016, 20.548], [8.286, 6.762, 21.039], [8.6, 10.345, 18.909], [4.709, 8.579, 18.5], [4.443, 1.509, 20.543], [7.169, 5.011, 20.746], [9.636, 5.038, 18.42], [7.168, 1.51, 20.745], [8.627, 6.757, 18.962], [4.399, 6.769, 22.506], [0.511, 6.48, 18.164], [2.885, 8.593, 12.774], [5.698, 5.01, 22.133], [4.897, 1.557, 18.514], [7.168, 8.51, 20.748], [4.783, 5.276, 18.354], [1.917, 1.509, 20.741], [9.696, 1.51, 20.555], [9.655, 3.26, 22.51], [6.842, 10.26, 22.561], [1.914, 5.013, 20.736], [3.031, 10.258, 21.025], [4.4, 10.261, 22.498], [2.103, 3.42, 17.011], [1.967, 10.2, 13.418], [0.451, 1.508, 22.136], [9.695, 5.013, 20.556], [5.693, 8.51, 22.134], [3.157, 5.116, 17.177], [0.452, 5.009, 22.137], [3.321, 6.885, 18.914], [0.449, 8.507, 22.14], [0.46, 3.404, 18.279], [1.598, 6.755, 22.56], [8.471, 8.571, 16.937], [1.598, 3.262, 22.552], [5.741, 3.453, 18.646], [5.839, 7.01, 18.214], [10.025, 1.532, 18.487], [3.034, 6.76, 21.028], [8.284, 10.26, 21.037], [4.401, 3.261, 22.497], [2.158, 6.947, 17.044], [6.842, 3.26, 22.557], [8.478, 3.176, 18.789], [9.159, 0.97, 16.583], [8.286, 3.26, 21.036], [2.115, 10.18, 17.321], [3.033, 3.262, 21.023], [0.881, 8.6, 16.993], [3.085, 2.785, 15.412], [9.696, 8.507, 20.555], [3.292, 10.272, 18.96], [7.409, 10.269, 17.261], [9.85, 8.399, 18.369], [4.443, 8.509, 20.545], [6.782, 9.799, 11.26], [0.773, 2.225, 12.018], [5.831, 5.002, 16.641], [5.72, 0.892, 14.524], [9.227, 4.34, 14.564], [3.399, 10.215, 14.754], [6.999, 6.935, 16.043], [7.061, 3.12, 14.953], [10.274, 2.393, 14.574]]}, "run_times": ["melt and quench of 2 cells with the learned potential PET-MAD, 64 runs (153 atoms): 3,004 to 7,152 s each on 4 vCPUs (AMD EPYC).", "r²SCAN relaxation, 128 runs (153 atoms): 80 to 699 s each on 16 vCPUs (AMD EPYC, Intel Xeon).", "HSE06 single point, 4 runs (153 atoms): 375 to 753 s each on 16 vCPUs (AMD EPYC, Intel Xeon)."]}